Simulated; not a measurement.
{"formula": "Sc4RhPd2In", "space_group": "R-3m", "property": "electric field gradients and quadrupole couplings", "method": {"name": "r²SCAN", "program": "our DFT code", "known_error": "In our tests on 74 crystals, 83 quadrupole couplings of various elements lay typically 10% from the measured ones, and within 25% four times in five, though small ones can be far off."}, "notes": ["The gradients are for atoms at rest. Vzz is the tensor's principal value of largest size. A coupling is the size of eQVzz/h, for the isotope's tabulated quadrupole moment Q (Stone, IAEA, INDC(NDS)-0833, 2021). A site's number counts its element's sites in the structure's order.", "Spin–orbit coupling is left out, which can move the gradients at and beside In. In our tests it moved some heavy elements' by next to nothing, and Bi's in Bi₂Se₃ by over half.", "The gradient at Pd is what is left of large parts that cancel. In our repeats of gradients over 0.3 × 10²¹ V/m² that passed our other checks, our DFT code's and VASP's sizes differed by over a quarter at 3 of 36 sites of Pd and 12 of 55 of Pt."], "caution": "Some of these results are doubtful; see the notes after them.", "values": {"sites": {"Sc1": {"Vzz_1e21_V_per_m2": -0.17, "asymmetry": 0.0, "isotope": "45Sc", "quadrupole_coupling_size_MHz": 0.885, "highest_NQR_line_MHz": 0.19}, "Sc2": {"Vzz_1e21_V_per_m2": 0.24, "asymmetry": 0.0, "isotope": "45Sc", "quadrupole_coupling_size_MHz": 1.28, "highest_NQR_line_MHz": 0.275}, "Rh": {"Vzz_1e21_V_per_m2": 5.1, "asymmetry": 0.0}, "Pd": {"Vzz_1e21_V_per_m2": -0.12, "asymmetry": 0.0, "isotope": "105Pd", "quadrupole_coupling_size_MHz": 1.89, "highest_NQR_line_MHz": 0.566}, "In": {"Vzz_1e21_V_per_m2": -3.36, "asymmetry": 0.0, "Vzz_axis": "along c (towards a neighbouring Sc)", "isotope": "115In", "quadrupole_coupling_size_MHz": 62.7, "highest_NQR_line_MHz": 10.5}}}, "structure": {"cell": {"a": 4.731, "c": 23.113}, "sites": [["Sc", "6c", 0, 0, 0.1156], ["Sc", "6c", 0, 0, 0.3683], ["Rh", "3a", 0, 0, 0], ["Pd", "6c", 0, 0, 0.2448], ["In", "3b", 0, 0, 0.5]], "relaxed_in": "r²SCAN", "starting_structure": "a calculated one from the Alexandria database"}, "ground_state": {"method": "r²SCAN", "program": "our DFT code", "energy_above_hull_meV_per_atom": 41, "magnetic_order": "none"}, "notes_on_the_results": {"notes": ["By Löwdin's projections, In's p orbital along the axis of Vzz holds 1.01 electrons, and the two across it 0.97 each on average. These counts move charge from anions to cations, so they compare only between sites with like neighbours, and to about 0.03 electron. In our tests an imbalance of under 0.2 electron followed the gradient poorly.", "At Sc1, Sc2, Rh and Pd, a coarser mesh of k-points may change the gradient by up to a quarter, or by 0.04 × 10²¹ V/m² where it is small."]}, "run_times": {"this_property": ["Our DFT code, r²SCAN single point with electric field gradients, 2 runs (8 atoms): 8 s (1,372 k-points) and 15 s (2,916 k-points) on 16 vCPUs (AMD EPYC).", "Our DFT code, r²SCAN single point (8 atoms, 784 k-points): 21 s on 4 vCPUs (AMD EPYC).", "Together these used 7.5 vCPU-minutes."]}}